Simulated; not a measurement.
{"formula": "ZrP2S7", "space_group": "Fddd", "property": "Bader charges", "method": {"name": "r²SCAN+rVV10, with Bader's analysis of the density", "program": "our DFT code", "known_error": "In our tests on over 100 crystals, our DFT code's and VASP's mean charges of an element differed by 0.01 e in the median, and by about 0.3 e at most, in perchlorates, where our DFT code's match a calculation with all the electrons."}, "notes": ["Sites are numbered by element in the order of the structure's list, and are given only where an element's atoms differ by 0.05 e or more.", "A Bader charge is not an oxidation state: in a salt it's usually smaller, and in an alloy it also counts how the atoms share the space.", "Our own script averages the atoms' charges, and gives any maximum of the density on a bond between two like atoms of a non-metal or metalloid to those atoms.", "The remaining notes are on the crystal's structure and ground state.", "The gap in r²SCAN+rVV10 is typically 20 to 30% too narrow, by our tests."], "structure": {"origin_choice": 2, "cell": {"a": 8.622, "b": 14.912, "c": 29.794}, "sites": [["Zr", "16g", 0.125, 0.125, 0.0152], ["P", "32h", 0.1294, 0.317, 0.182], ["S", "16f", 0.125, 0.4011, 0.125], ["S", "32h", 0.0318, 0.2836, 0.4242], ["S", "32h", 0.0751, 0.0039, 0.9474], ["S", "32h", 0.0889, 0.3441, 0.732]], "relaxed_in": "r²SCAN+rVV10", "starting_structure": "a calculated one from the Materials Project"}, "values": {"mean_charges_e": {"Zr": 2.16, "P": 1.61, "S": -0.77}, "charges_of_unlike_sites_e": {"S1": -0.56, "S2": -0.83, "S3": -0.83, "S4": -0.75}, "mean_basin_volumes_Å3": {"Zr": 12.6, "P": 9.9, "S": 27.5}}, "ground_state": {"method": "r²SCAN+rVV10", "program": "our DFT code", "energy_above_hull_meV_per_atom": 0, "magnetic_order": "none"}, "notes_on_the_results": {"notes": ["The basins leave out 6% of the cell, where the density is under 0.001 electrons per bohr³."]}, "run_times": {"this_property": ["Our DFT code, r²SCAN+rVV10 single point with Bader charges (40 atoms, 48 k-points): 37 s on 16 vCPUs (AMD EPYC)."]}}